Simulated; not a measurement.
{"formula": "Y2CuGa2", "space_group": "P4/mbm", "property": "electric field gradients and quadrupole couplings", "method": {"name": "r²SCAN", "program": "dft", "known_error": "In our tests on 74 crystals, none a known magnet or with a U, 83 quadrupole couplings lay typically 10% from the measured ones, but small ones can be far off, and in four salts with nearly degenerate d orbitals Fe's Mössbauer splittings were mostly 1.6 to 3 times too large."}, "notes": ["The gradients are for atoms at rest. Vzz is the tensor's principal value of largest size. A coupling is the size of eQVzz/h, for the isotope's tabulated quadrupole moment Q (Stone, IAEA, INDC(NDS)-0833, 2021).", "The gradients are those of the magnetic state, whose order, uneven filling of the orbitals or slight distortion can give a site a gradient or an asymmetry that the structure's symmetry forbids. Where it makes a site's atoms differ, the largest is given. An NQR line leaves out the hyperfine field of that order, which would split it."], "caution": "Some of these results are doubtful; see the notes after them.", "structure": {"cell": {"a": 6.824, "c": 4.485}, "sites": [["Y", "4g", 0.17, 0.67, 0], ["Cu", "2b", 0, 0, 0.5], ["Ga", "4h", 0.3637, 0.8637, 0.5]], "relaxed_in": "r²SCAN", "starting_structure": "a calculated one from the Alexandria database"}, "values": {"sites": {"Y": {"Vzz_1e21_V_per_m2": -5.31, "asymmetry": 0.82}, "Cu": {"Vzz_1e21_V_per_m2": -0.36, "asymmetry": 0.0, "Vzz_axis": "along c", "isotope": "63Cu", "quadrupole_coupling_size_MHz": 1.9, "highest_NQR_line_MHz": 0.95}, "Ga": {"Vzz_1e21_V_per_m2": -9.19, "asymmetry": 0.16, "isotope": "69Ga", "quadrupole_coupling_size_MHz": 38.0, "highest_NQR_line_MHz": 19.1}}}, "ground_state": {"method": "r²SCAN", "program": "dft", "energy_above_hull_meV_per_atom": 126, "magnetic_order": "ferromagnetic", "kind_of_order_is_decided_in_this_method": false}, "notes_on_the_results": {"notes": ["By Löwdin's projections, Cu's d orbitals hold 9.69 electrons, and dxy + dx²−y² − (dxz + dyz)/2 − dz² is −0.08, with z along the axis of Vzz. These counts move charge from anions to cations, so they compare only between sites with like neighbours, and to about 0.03 electron. A positive imbalance makes Vzz more positive, but uneven p orbitals, which aren't counted, often outweigh it.", "At Y and Ga, a coarser mesh of k-points may change the gradient by up to a quarter, or by 0.04 × 10²¹ V/m² where it is small.", "Where the asymmetry is near 1, Vzz's sign and axis say little.", "The remaining notes are on the crystal's structure and ground state.", "Another structure of this formula, one from Alexandria in space group C2/m, lies 110 meV per atom below the crystal.", "The magnetic order is undecided, since the lowest states are too close to rank with confidence. DFT often gives a metal weak moments that the real one lacks, so this one's may not be real."]}, "run_times": {"this_property": ["r²SCAN single point with electric field gradients, 2 runs (10 atoms, spin-polarised): 36 s (882 k-points) and 39 s (1,944 k-points) on 16 vCPUs.", "r²SCAN single point (10 atoms, 400 k-points, spin-polarised): 50 s on 4 vCPUs (AMD EPYC).", "Together these used 23 vCPU-minutes."]}}